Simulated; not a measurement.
{"formula": "PrAuBi2", "space_group": "P4/nmm", "property": "orbital make-up of the electronic states", "method": {"name": "r²SCAN+rVV10, with Löwdin's projections of the states", "program": "our DFT code", "known_error": "In our tests on 61 crystals, our DFT code and VASP agreed within 0.05 eV on a centre and 1 point on a share nine times in ten, but another choice of orbitals often changes a share by 10 to 60% of itself, and typically moves a centre by 0.1 eV, or by 0.3 for an early metal's d and 0.7 for a metal's p."}, "notes": ["Our DFT code projects the states on free atoms' orbitals, made orthogonal by Löwdin's method, and our own script averages over energy, so counts and shares are approximate.", "A shell's centre is the mean energy of the middle 80% of its filled states, over all its element's atoms, and its marks are the means around their 10% and 90% points. Its count includes its share of the bonds, so a formally empty shell has one too.", "Energies are from the Fermi level, and states are counted down to −12 eV, or −17 for Pr 5d, Bi 6s and Bi 6p. A shell may have gaps between its marks, so its centre is a mean and needn't be a level. Weight in a distant band can pull a mark far out, and the centre too.", "Densities of states are of both spins, and are converged to about 5%, except beside narrow peaks and in dips. Those at the Fermi level are averaged over about 0.1 eV, so beside a steep edge they take in its tail.", "The rest of the states lies in shells that aren't named, such as most elements' outer s, or in no orbital, as between the atoms. Most metals' empty p shells aren't projected on, so their neighbours' counts and shares take in part of that weight.", "The d shell of Pr is wide enough to take in part of the neighbours' states, so its weight in the filled states and at the Fermi level can be too high.", "These states are calculated without spin–orbit coupling, which would split Au 5d and Bi 6p.", "The remaining notes are on the crystal's structure and ground state.", "Pr is calculated as trivalent, with its 4f electrons held in the core, so their moment and levels are left out. Its PAW file is pslibrary's, regenerated with an added f projector that was set by agreement with VASP.", "The ground state's values with spin–orbit coupling are our DFT code's without it, plus the changes that VASP finds in r²SCAN, since our DFT code can't add it with our PAW files that hold 4f electrons in the core."], "structure": {"origin_choice": 2, "cell": {"a": 4.633, "c": 10.088}, "sites": [["Pr", "2c", 0.25, 0.25, 0.238], ["Au", "2a", 0.75, 0.25, 0], ["Bi", "2b", 0.75, 0.25, 0.5], ["Bi", "2c", 0.25, 0.25, 0.8166]], "relaxed_in": "r²SCAN+rVV10", "starting_structure": "a calculated one from the Materials Project"}, "values": {"filled_shells": {"Pr 5d": {"electrons_per_atom": 2.3, "centre_eV": -2.57, "lower_mark_eV": null, "upper_mark_eV": -0.6}, "Au 5d": {"electrons_per_atom": 9.7, "centre_eV": -4.73, "lower_mark_eV": -5.7, "upper_mark_eV": -3.2}, "Bi 6s": {"electrons_per_atom": 1.8, "centre_eV": -11.11, "lower_mark_eV": -12.1, "upper_mark_eV": -6.5}, "Bi 6p": {"electrons_per_atom": 3.4, "centre_eV": -2.8, "lower_mark_eV": -5.8, "upper_mark_eV": -0.7}}, "states_at_the_fermi_level_per_eV_per_atom": 0.34, "mean_states_per_eV_per_atom_in_ranges_from_the_fermi_level": {"−1.5 to 0 eV": 0.47, "−0.3 to 0 eV": 0.32, "0 to 0.3 eV": 0.28, "0 to 1.5 eV": 0.41}, "shares_at_the_fermi_level_percent": {"Bi 6p": 59, "Pr 5d": 23, "Bi 6s": 4, "Au 5d": 4, "the rest": 10}, "states_at_the_fermi_level_per_eV_per_atom_of_its_element": {"Pr 5d": 0.31, "Au 5d": 0.053, "Bi 6s": 0.028, "Bi 6p": 0.4}}, "ground_state": {"method": "r²SCAN+rVV10", "program": "our DFT code", "energy_above_hull_meV_per_atom": 52, "magnetic_order_without_4f_moments": "none"}, "notes_on_the_results": {"notes": ["Part of Pr 5d lies far down, among the s bands, which pull its lower mark down to −8.2 eV, so that isn't given as a value.", "Within 1.5 eV of the Fermi level the density of states, per eV and atom and averaged over about 0.1 eV, is highest (0.80) at +1.45 eV. Within 1.5 eV of the Fermi level it is lowest (0.20) at +0.35 eV."]}, "run_times": {"this_property": ["Our DFT code, r²SCAN+rVV10 single point with density of states (8 atoms, 256 k-points, 1,372-point k-mesh for the density of states): 18 s on 16 vCPUs (AMD EPYC)."]}}